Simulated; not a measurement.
{"formula": "PF5", "space_group": "P6_3/mmc", "property": "refractive index and optical absorption", "method": {"name": "r²SCAN+rVV10 by independent particles, moved to HSE06's gap, without excitons, local fields, phonons or spin–orbit coupling", "program": "dft", "known_error": "In our tests on three crystals of molecules or rare-gas atoms the refractive index was 6 to 9% too high, partly because their relaxed cells are denser than the measured ones."}, "notes": ["The onsets rest on HSE06's gap, which is too narrow in such crystals, and leave out excitons, which lower a real edge and so take back much of that error, or reverse it. In our two tests, that gap lay 0.3 and 0.4 eV above the measured edge of absorption.", "The remaining notes are on the crystal's structure and ground state.", "In a crystal of molecules, the gap in r²SCAN+rVV10 was typically 35 to 45% narrower than by G₀W₀ in our tests."], "caution": "The crystal's structure or ground state is in some doubt; see the notes after the results.", "values": {"refractive_index_at_long_wavelengths": 1.36, "electronic_permittivity": 1.85, "refractive_index_at_589_nm": 1.36, "refractive_index_at_589_nm_by_polarisation": {"across c": 1.36, "along c": 1.37}, "birefringence_at_long_wavelengths": 0.001, "birefringence_at_589_nm": 0.001, "abbe_number": 150, "onset_of_direct_absorption_at_1_per_μm_eV": 10.94, "onset_above_band_gap_eV": 0.83, "onset_of_direct_absorption_at_10_per_μm_eV": 11.34, "direct_absorption_at_589_nm_per_μm": 0, "efficiency_of_an_ideal_solar_cell_0.5_μm_thick_by_direct_absorption_percent": 0.0}, "structure": {"cell": {"a": 5.397, "c": 5.934}, "sites": [["P", "2c", "1/3", "2/3", 0.25], ["F", "4f", "1/3", "2/3", 0.5186], ["F", "6h", 0.169, 0.338, 0.25]], "relaxed_in": "r²SCAN+rVV10", "starting_structure": "a calculated one from the Materials Project"}, "ground_state": {"method": "r²SCAN+rVV10", "program": "dft", "energy_above_hull_meV_per_atom": 0, "magnetic_order": "none"}, "notes_on_the_results": {"notes": ["Every transition is moved up by 1.60 eV, which makes the least direct gap 10.11 eV, as in HSE06. That is also its band gap.", "The transition across r²SCAN+rVV10's least direct gap, at Γ, is forbidden or nearly so: its Kane energy 2|p|²/m is under 0.01 eV. The first transition at that point whose mean Kane energy is 1 eV or more lies 0.83 eV higher.", "Direct absorption that is under 1 per μm, but can still matter in a thick piece, begins at the least direct gap of 10.11 eV.", "The polarisations' onsets lie close together: their spread, from where one reaches 1 per μm to where all do, is 0.02 eV.", "Up to 17 eV, the mean ε₂, smoothed by 0.1 eV, has peaks of 1.4 at 14.0 eV, 3.5 at 15.5 eV and 2.0 at 16.7 eV.", "The remaining notes are on the crystal's structure and ground state.", "Learned potentials relaxed some other structures of this formula and put them higher, and DFT didn't calculate them, so one may still be lower."]}, "run_times": {"this_property": ["HSE06 single point with band energies (12 atoms, 4×4×4 k-mesh, bands at 2 k-points): 12 s on 16 vCPUs (AMD EPYC).", "r²SCAN+rVV10 single point with independent-particle optics (12 atoms, 135 k-points, 84 bands, k·p interpolation between the k-points): 29 s on 4 vCPUs (AMD EPYC).", "r²SCAN+rVV10 single point with independent-particle optics (12 atoms, 135 k-points, 1 k-point for the optics, 30 empty bands): 11 s on 4 vCPUs (AMD EPYC).", "Together these used 5.9 vCPU-minutes."]}}